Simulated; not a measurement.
{"formula": "As2Se3", "space_group": "P2_1/c", "property": "Seebeck coefficient against doping and temperature", "of": {"carriers": "holes"}, "method": {"name": "Boltzmann equation at a constant relaxation time, on r²SCAN's bands with spin–orbit coupling and without rVV10", "program": "The DFT code and BoltzTraP2 26.3.1", "known_error": "In our only tests with gaps over 1 eV in r²SCAN, on three oxides and TiCoSb, whose gaps reach 2.2 eV, it fell short of all 14 measured coefficients, typically by a third. Our checks add no k-points between the lines that a note describes, so a value can occasionally be off by several times what they show, above all where many bands cross near an edge, as in a supercell."}, "notes": ["Each mass is that of one parabolic band with as many holes and the same conductivity or Seebeck coefficient.", "The values without an axis are for grains of all orientations side by side. In so low a symmetry the axes are the conductivity's principal ones, which are found anew at each doping and temperature.", "While one sign of carrier conducts, the coefficient depends on how the relaxation time changes with energy, and not on its length. The second set of values has scattering in proportion to the density of states, which in doped crystals missed measurements by more, nearly always falling short, and sometimes had the wrong sign.", "The highest power factor is sought among the dopings of 10¹⁷ to 10²¹ per cm³ that give the coefficient the carriers' own sign, and leave the Fermi level within 0.5 eV of the gap.", "Doping only moves the Fermi level in the static crystal's bands, which is crude at 10²¹ per cm³. Phonon drag and polarons are left out, and whether the crystal can be so doped or so heated isn't calculated.", "The remaining notes are on the crystal's structure and ground state.", "The gap in r²SCAN+rVV10 is typically 20 to 30% too narrow, by our tests."], "values": {"net_doping_per_cm3": [1e+18, 1e+19, 1e+20, 1e+21], "seebeck_coefficient_microvolt_per_K": {"300 K": [561, 364, 174, 42], "600 K": [644, 446, 251, 88], "900 K": [696, 500, 304, 127]}, "seebeck_coefficient_with_scattering_by_density_of_states_microvolt_per_K": {"300 K": [526, 329, 140, -12], "600 K": [596, 398, 202, 20], "900 K": [640, 443, 245, 57]}, "seebeck_coefficient_by_axis_microvolt_per_K": {"best conducting": {"300 K": [557, 360, 169, 38], "600 K": [638, 440, 245, 81], "900 K": [690, 493, 296, 119]}, "second": {"300 K": [561, 364, 174, 52], "600 K": [648, 450, 256, 93], "900 K": [698, 504, 308, 128]}, "third": {"300 K": [625, 426, 227, 51], "600 K": [692, 493, 295, 119], "900 K": [741, 548, 351, 171]}}, "conductivity_over_relaxation_time_1e18_per_ohm_m_s": {"300 K": [0.035, 0.34, 3.3, 23], "600 K": [0.028, 0.28, 2.7, 19], "900 K": [0.022, 0.21, 2.1, 16]}, "conductivity_over_relaxation_time_by_axis_1e18_per_ohm_m_s": {"best conducting": {"300 K": [0.077, 0.77, 7.3, 46], "600 K": [0.061, 0.6, 5.8, 39], "900 K": [0.045, 0.45, 4.3, 31]}, "second": {"300 K": [0.021, 0.21, 2.0, 15], "600 K": [0.018, 0.18, 1.7, 13], "900 K": [0.014, 0.14, 1.3, 10]}, "third": {"300 K": [0.0051, 0.052, 0.6, 7.5], "600 K": [0.0065, 0.066, 0.67, 6.4], "900 K": [0.0062, 0.062, 0.62, 5.7]}}, "undoped_seebeck_coefficient_microvolt_per_K": {"900 K": 1}, "undoped_seebeck_coefficient_with_scattering_by_density_of_states_microvolt_per_K": {"900 K": 218}, "undoped_seebeck_coefficient_by_axis_microvolt_per_K": {"best conducting": {"900 K": 439}, "second": {"900 K": -377}, "third": {"900 K": -465}}, "undoped_conductivity_over_relaxation_time_1e18_per_ohm_m_s": {"900 K": 0.0013}, "undoped_conductivity_over_relaxation_time_by_axis_1e18_per_ohm_m_s": {"best conducting": {"900 K": 0.0019}, "second": {"900 K": 0.0013}, "third": {"900 K": 0.00071}}, "undoped_carriers_of_each_sign_per_cm3": {"900 K": 3.1e+16}, "fermi_level_below_the_valence_band_top_eV": {"300 K": [-0.11, -0.05, 0.02, 0.18], "600 K": [-0.27, -0.15, -0.03, 0.15], "900 K": [-0.47, -0.29, -0.11, 0.11]}, "conductivity_mass_in_electron_masses": {"300 K": [0.81, 0.82, 0.85, 1.2], "600 K": [1.0, 1.0, 1.0, 1.5], "900 K": [1.3, 1.3, 1.4, 1.8]}, "seebeck_mass_in_electron_masses": {"300 K": [1.7, 1.7, 1.6, 1.4], "600 K": [1.6, 1.6, 1.6, 1.6], "900 K": [1.6, 1.6, 1.6, 1.6]}, "highest_power_factor_over_relaxation_time_1e10_W_per_m_K2_s": {"300 K": 10, "600 K": 21, "900 K": 28}, "doping_at_that_power_factor_per_cm3": {"300 K": 1e+20, "600 K": 3e+20, "900 K": 5e+20}, "seebeck_coefficient_at_that_power_factor_microvolt_per_K": {"300 K": 156, "600 K": 167, "900 K": 176}, "gap_of_these_bands_eV": 1.51}, "structure": {"cell": {"a": 4.327, "b": 10.001, "c": 12.799, "beta": 109.23}, "sites": [["As", "4e", 0.1074, 0.1756, 0.4892], ["As", "4e", 0.374, 0.1972, 0.7646], ["Se", "4e", 0.1291, 0.6195, 0.5972], ["Se", "4e", 0.3164, 0.0914, 0.3468], ["Se", "4e", 0.4409, 0.7022, 0.3782]], "relaxed_in": "r²SCAN+rVV10", "starting_structure": "a measured one from the Crystallography Open Database"}, "ground_state": {"method": "r²SCAN+rVV10", "program": "dft", "energy_above_hull_meV_per_atom": 0, "magnetic_order": "none"}, "notes_on_the_results": {"notes": ["The bands have a gap of 1.51 eV, against a gap of 1.52 eV without spin–orbit coupling.", "The sums count the calculated bands' states within 1.2 eV of the band edges, with BoltzTraP2's limit on the Fermi function's argument (fd._FD_XMAX) set to 60. For the second set, our script finds the mean squared velocity at each energy in bins of 0.005 meV, on up to eight randomly shifted k-meshes.", "BoltzTraP2 interpolated the bands from 2,419 k-points that symmetry leaves distinct, and misses further points near the edges by about 1 meV. The crystal's lattice planes lie up to 12.1 Å apart, so each k-point near a band edge was put on a line of 16 across the zone, at right angles to those planes. As a check, the sums were repeated with lines of half as many, and with a Fourier series that is smoother from one line to the next, each time with other random shifts. That changes the given tables of Seebeck coefficients and conductivities by 5% or less, with a coefficient's size taken as at least 86 μV/K and at most 500.", "The undoped values hang on the gap, and the coefficient above all on the assumption that electrons and holes have the same relaxation time. At 900 K they hold only for a perfect crystal, since a real one's defects can outnumber so few carriers. At 300 and 600 K so few carriers cross the gap that they aren't given."]}, "run_times": {"this_property": ["r²SCAN single point (20 atoms, 20 k-points): 11 s on 4 vCPUs (AMD EPYC).", "r²SCAN single point (20 atoms, 84 k-points): 28 s on 16 vCPUs (Intel Xeon).", "r²SCAN single point with band energies, 3 runs (20 atoms, 20 k-points): from 14 s (bands at 30 k-points) to 19 s (bands at 61 k-points) on 16 vCPUs, summing to 50 s.", "r²SCAN+SOC single point with band energies, 22 runs (20 atoms, 20 k-points): from 54 s (bands at 30 k-points) to 7.0 min (bands at 125 k-points) on 16 vCPUs, summing to 82 min.", "BoltzTraP2, band interpolation and Boltzmann transport, 3 runs (20 atoms, 21 bands): from 37 s (1,359 irreducible k-points) to 77 s (2,419 irreducible k-points) on 4 vCPUs (AMD EPYC), summing to 2.8 min.", "Together these used 22 vCPU-hours."]}}